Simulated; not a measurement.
{"formula": "WSi2", "space_group": "P6_222", "property": "relaxed structure and formation energy", "method": {"name": "r²SCAN", "program": "our DFT code", "known_error": "On alloys and other crystals with few anions or none in our tests, it missed measured formation enthalpies by 0.05 eV per atom and volumes by 1.5% on average."}, "notes": ["A learned potential took the relaxation's first steps, and DFT finished it. No distortion of lower symmetry was looked for, except any that an order of spins or orbitals brings, so the crystal may be unstable against one.", "The values with spin–orbit coupling rest on a further run, with no atom moved. All the others leave it out. In our tests on six compounds, our DFT code and VASP differed by 0.01 eV per atom on average in the coupling's effect on the formation energy.", "The hull is built from a list of measured and predicted phases of these elements, in the same method. Most of those were relaxed by a learned potential and then loosely by DFT, which in a few left the potential's cell as it was.", "In our tests the cohesive energies of 22 transition metals missed by 0.4 eV per atom on average, and a compound carries its elements' errors in proportion.", "The formation energy is relative to bcc W and diamond Si.", "A real form can lie above another if it is made at high pressure or temperature. DFT can also misrank two forms, as r²SCAN puts rutile above anatase, and hcp Co above bcc.", "In an intermetallic compound, boride, carbide or silicide of a transition metal, the gap in r²SCAN can be too wide as well as too narrow."], "caution": "Some of these results are doubtful; see the notes after them.", "structure": {"cell": {"a": 4.579, "c": 6.609}, "sites": [["W", "3c", 0.5, 0, 0], ["Si", "6i", 0.1636, 0.3272, 0]], "relaxed_in": "r²SCAN", "before_relaxation": {"source": "a calculated one from the Materials Project", "space_group": "P6_222", "cell": {"a": 4.617, "c": 6.653}, "sites": [["W", "3c", 0.5, 0, 0], ["Si", "6i", 0.1636, 0.3272, 0]]}}, "values": {"formation_energy_eV_per_atom": -0.24, "energy_above_hull_meV_per_atom": 72, "cohesive_energy_eV_per_atom": 6.01, "band_gap_eV": 0.13, "gap_is_direct": false, "least_direct_gap_eV": 0.83, "density_g_per_cm3": 9.96, "volume_Å3_per_atom": 13.34, "magnetic_order": "none", "formation_energy_with_spin_orbit_eV_per_atom": -0.212, "band_gap_with_spin_orbit_eV": 0.1, "least_direct_gap_with_spin_orbit_eV": 0.8, "dimensions_of_bonding": 3, "is_polar": false, "nearest_neighbours_Å": {"Si–Si": 2.56, "W–Si": 2.58}, "neighbours": {"W": "10 Si (4 at 2.58, 4 at 2.63 and 2 at 2.67 Å) and 4 W at 3.18 Å", "Si": "5 Si (2 at 2.56, 1 at 2.59 and 2 at 2.67 Å) and 5 W (2 at 2.58, 2 at 2.63 and 1 at 2.67 Å)"}, "lowest_mixture_of_other_formulas": [{"formula": "W3Si4", "space_group": "I4/mmm", "share_of_atoms": 0.778, "formation_energy_eV_per_atom": -0.27, "structure_is_from": "Alexandria"}, {"formula": "Si", "share_of_atoms": 0.222}], "energy_above_that_mixture_meV_per_atom": -29}, "measured": ["Measured on WSi2 (hexagonal, P6222): band gap 0.4 eV (film, from temperature dependence of resistivity, resistivity versus temperature).", "Measured on WSi2 (hexagonal, P6222): band gap 0.4 eV (film, thermal gap from intrinsic region above 800 K, metastable phase, sheet resistivity vs temperature).", "Measured: density 10.12 g/cm³ (CrSi2 type (C40), X-ray density).", "Measured on WSi2 (tetragonal, I4/mmm): formation enthalpy -91.5 kJ/mol.", "Measured on WSi2 (I4/mmm): formation enthalpy -91.8 kJ/mol.", "Measured on WSi2 (I4/mmm): formation enthalpy -94.1 kJ/mol (298 K).", "Measured on Si2W (I4/mmm): volume 13.48 Å³/atom (diffraction)."], "notes_on_the_results": {"notes": ["With a gap as narrow as this crystal's, r²SCAN can put the wrong valley lowest, as it does in Ge.", "The crystal lies 72 meV per atom above another structure of this formula, a measured one (COD 1532195) in space group I4/mmm. That structure has a formation energy of −0.312 eV per atom and 13.4 Å³ per atom, and is listed with 3 atoms in its primitive cell. On its own mesh of k-points, that structure's gap is zero in r²SCAN.", "The relaxed crystal is itself among the listed phases, one from the Materials Project, and the Materials Project or the COD lists a sample in its space group.", "No moments survive from a start with parallel spins.", "The band gap is indirect, from L to M. The least direct gap lies at M."]}, "run_times": {"relaxation_and_ground_state": ["Our DFT code, r²SCAN single point, 3 runs (9 atoms): from 6 s (384 k-points) to 16 s (100 k-points, spin-polarised) on 4 vCPUs (Intel Xeon), summing to 28 s.", "Our DFT code, r²SCAN relaxation (9 atoms, 245 k-points, 5 steps): 31 s on 4 vCPUs (Intel Xeon).", "Our DFT code, r²SCAN single point with band energies, 2 runs (9 atoms, 245 k-points): 14 s (bands at 10 k-points) and 18 s (bands at 95 k-points) on 4 vCPUs (Intel Xeon).", "Our DFT code, r²SCAN+SOC single point with band energies (9 atoms, 144 k-points, bands at 10 k-points): 44 s on 4 vCPUs (Intel Xeon).", "Together these used 9.0 vCPU-minutes."]}}